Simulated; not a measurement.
{"formula": "MoMn2GeN", "space_group": "P4/mbm", "property": "plasma frequency and Fermi velocity", "method": {"name": "r²SCAN", "program": "The DFT code and BoltzTraP2 26.3.1", "known_error": "In our tests on 28 metals, its plasma frequencies missed the measured ones by 13% in the median and were mostly too high, most of all in the magnets Fe and FeSn, at 1.7 and 2.6 times the measured."}, "notes": ["BoltzTraP2 interpolated the bands from 540 irreducible k-points. The sums over the Fermi surface are at 300 K, without spin–orbit coupling. The plasma frequency is Drude's, unscreened. All electrons are taken to have one mean free path λ, which isn't calculated. Correlations that make electrons heavier are left out.", "These are the figures of the magnetic order that is given, and can change much with that order.", "The remaining notes are on the crystal's structure and ground state.", "r²SCAN can give a metal moments that are too large, or that the real one lacks, and can choose the wrong order."], "structure": {"cell": {"a": 5.481, "c": 4.143}, "sites": [["Mo", "2a", 0, 0, 0], ["Mn", "4h", 0.2011, 0.7011, 0.5], ["Ge", "2d", 0, 0.5, 0], ["N", "2b", 0, 0, 0.5]], "relaxed_in": "r²SCAN", "starting_structure": "a calculated one, made by putting other elements into a structure from the Materials Project or the Crystallography Open Database and relaxing it with the learned potential PET-OMat"}, "values": {"plasma_frequency_eV": 3.08, "rms_fermi_velocity_1e5_m_per_s": 3.01, "resistivity_times_mean_free_path_1e-16_ohm_m2": 16.5, "lowest_plasma_frequency_eV": 2.78, "highest_plasma_frequency_eV": 3.23, "resistivity_times_mean_free_path_along_best_axis_1e-16_ohm_m2": 15.4, "resistivity_times_mean_free_path_along_worst_axis_1e-16_ohm_m2": 19.2}, "ground_state": {"method": "r²SCAN", "program": "dft", "energy_above_hull_meV_per_atom": 104, "magnetic_order": "antiferromagnetic"}, "notes_on_the_results": {"notes": ["The plasma frequency is 3.23 eV in the ab plane and 2.78 along c, with a root mean square of 3.08. On their own k-mesh, these sums have 0.50 states per eV and atom at the Fermi level.", "The resistivity times λ is 15.4 × 10⁻¹⁶ Ω m² in the ab plane and 19.2 along c, with a harmonic mean of 16.5."]}, "run_times": {"this_property": ["r²SCAN single point with band energies, 8 runs (20 atoms, 384 k-points, spin-polarised): from 27 s (bands at 40 k-points) to 92 s (bands at 320 k-points) on 16 vCPUs (AMD EPYC), summing to 8.5 min.", "BoltzTraP2, band interpolation and Boltzmann transport, 4 runs (20 atoms, 22 bands): from 5 s (40 irreducible k-points) to 8 s (540 irreducible k-points) on 4 vCPUs (AMD EPYC), summing to 23 s.", "Together these used 2.3 vCPU-hours."]}}